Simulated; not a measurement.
{"formula": "CrB2", "space_group": "P6/mmm", "property": "sound speeds, the Debye temperature, and rough estimates of the thermal conductivity", "method": {"name": "Christoffel's equation for sound, starting from the crystal as relaxed in MS2", "program": "VASP 6.6.1", "run_in": "MS2", "by_quantity": ["Debye temperature, longitudinal speed of sound, transverse speed of sound: MS2, from the elastic constants"], "in_general": "The elastic constants, from strained cells in the ground state's own method, give the speeds and the Debye temperature. Cahill's model gives the conductivity of a glass, and Slack's formula a rough one for the crystal, with no scattering calculated and the anharmonicity guessed from Poisson's ratio. In our test on 51 measured crystals, with r²SCAN's elastic constants, Slack's was typically off by a factor of 2.6, either way. The ground state's own program gives the stresses. Our own scripts fit the elastic constants to them, and apply the published formulas.", "caveats": ["In our tests on magnetic metals, MS2's runs in VASP on one structure settled in states up to 0.17 eV per atom apart."]}, "values": {"longitudinal_sound_speed_of_a_polycrystal_in_km/s": 10.13, "shear_sound_speed_of_a_polycrystal_in_km/s": 6.42, "Debye_mean_of_the_sound_speeds_in_km/s": 7.0, "highest_sound_speed_in_any_direction_in_km/s": 11.19, "lowest_sound_speed_in_any_direction_in_km/s": 5.69, "acoustic_impedance_of_a_polycrystal_in_MRayl": 53.4, "Debye_temperature_from_the_elastic_constants_in_K": 1055, "least_lattice_thermal_conductivity_at_300_K_by_Cahill's_model_in_W/(m_K)": 1.88, "lattice_thermal_conductivity_at_300_K_by_Slack's_formula_in_W/(m_K)": null}, "structure": {"cell": {"a": 2.948, "c": 3.079}, "sites": [["Cr", "1a", 0, 0, 0], ["B", "2d", "1/3", "2/3", 0.5]], "relaxed_in": "MS2", "starting_structure": "a measured one from the Crystallography Open Database"}, "notes_on_the_results": {"notes": ["Sound, from the elastic constants by VASP's MS2: in a polycrystal 10.13 km/s lengthwise and 6.42 in shear, from a bulk modulus of 251 GPa, a shear modulus of 218 GPa and a density of 5.28 g/cm³. Its acoustic impedance is 53.4 MRayl.", "The three waves' speeds in km/s are 11.19, 7.30 and 5.69 along a; 9.10, 5.69 and 5.69 along c. Over all directions they range from 5.69 to 11.19.", "Debye temperature: 1055 K, from a mean speed of 7.00 km/s, which is over the single crystal's directions and weights the slowest waves most.", "Cahill's model gives 1.88 W/(m K) at 300 K for the conductivity that its lattice would have as a glass, which is roughly the least that it could have.", "In MS2 it is a metal, whose electrons carry and scatter heat, so Slack's estimate is left out."]}, "run_times": {"this_calculation": ["The learned potential PET-OMat, finite-difference Hessian to precondition DFT's relaxation, 7 runs (6 atoms): 9 to 11 s each on 4 vCPUs (AMD EPYC), summing to 75 s.", "VASP, MS2 relaxation in a fixed cell for the elastic constants, 7 runs (6 atoms, 7,084 k-points, spin-polarised): from 14 min (2 steps) to 43 min (3 steps) on 32 vCPUs, summing to 3.7 h.", "Together these used 118 vCPU-hours."]}}